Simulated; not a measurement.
{"formula": "Rb3ZnMn2F9", "space_group": "P-3m1", "property": "Bader charges", "method": {"name": "r²SCAN+U (U = 1.7 eV on Mn), with Bader's analysis of the density", "program": "our DFT code", "known_error": "In our tests on over 100 crystals, our DFT code's and VASP's mean charges of an element differed by 0.01 e in the median, and by about 0.3 e at most, in perchlorates, where our DFT code's match a calculation with all the electrons."}, "notes": ["A Bader charge is not an oxidation state: in a salt it's usually smaller, and in an alloy it also counts how the atoms share the space.", "Our own script averages the atoms' charges, and gives any maximum of the density on a bond between two like atoms of a non-metal or metalloid to those atoms.", "The remaining notes are on the crystal's structure and ground state.", "In our tests on five chlorides and bromides, the gap in r²SCAN with a U was up to 1.5 eV too narrow. We have tested no fluoride, whose gap may be several eV too narrow.", "r²SCAN+U can choose the wrong magnetic order, or give one to a crystal that really has none."], "structure": {"cell": {"a": 5.932, "c": 7.269}, "sites": [["Rb", "1a", 0, 0, 0], ["Rb", "2d", "1/3", "2/3", 0.3339], ["Zn", "1b", 0, 0, 0.5], ["Mn", "2d", "1/3", "2/3", 0.8287], ["F", "3e", 0.5, 0, 0], ["F", "6i", 0.1631, 0.8369, 0.662]], "relaxed_in": "r²SCAN+U (U = 1.7 eV on Mn)", "starting_structure": "a calculated one from the Alexandria database"}, "values": {"mean_charges_e": {"Rb": 0.9, "Zn": 1.51, "Mn": 1.64, "F": -0.83}, "mean_basin_volumes_Å3": {"Rb": 22.6, "Zn": 8.6, "Mn": 9.7, "F": 14.0}}, "ground_state": {"method": "r²SCAN+U", "program": "our DFT code", "energy_above_hull_meV_per_atom": 0, "magnetic_order": "antiferromagnetic"}, "run_times": {"this_property": ["Our DFT code, r²SCAN+U single point with Bader charges (15 atoms, 240 k-points, spin-polarised): 28 s on 16 vCPUs (Intel Xeon)."]}}